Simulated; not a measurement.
{"formula": "SrCa(CO3)2", "space_group": "Pmc2_1", "property": "point defect", "of": {"defect": "Ca on Sr's site"}, "method": {"name": "DD-RSH-CAM supercell at one k-point, with the atoms held where r²SCAN left them after a search in PBEsol, and corrected for its size", "program": "VASP 6.6.1, with our DFT code for the band gap and the permittivities, and pydefect 0.10.1 for the correction", "known_error": "This sort of defect wasn't checked systematically, but donors' levels deeper than 0.1 eV were 0.4 eV from measured ones on average, and anion vacancies' 0.2 eV."}, "notes": ["Charges from +2 to −2 were calculated, in a supercell of 80 atoms whose images lie 10.5 Å apart. There, at one mean-value k-point, away from Γ, VASP relaxed 16 defect structures with PBEsol, and then, with r²SCAN, the best at each charge that the defect held. A relaxation stops, often at its first step in the second functional, once it is predicted to gain under 4 meV more in the first or 8 meV in the second, and that gain is counted. One that runs out of steps may have up to 50 meV left. The size correction (after Kumagai and Oba) uses a static permittivity of 6.3 to 9.4 by axis.", "VASP then ran DD-RSH-CAM on four of the defect's structures and on the perfect cell, with the atoms held. Those are the states that were stable in r²SCAN or might become so, and the hybrid hasn't tested any other charge. The valence-band top is the perfect cell's highest level, moved by r²SCAN's step from its k-point to the true top, and the gap of 9.4 eV is DD-RSH-CAM's by our DFT code. DD-RSH-CAM's share of exact exchange falls from 100% at short range to 37% at long range, which is the inverse of the crystal's electronic permittivity, and is half way between at 0.3 Å.", "An electron that might trap itself beside it wasn't sought. This Ca has its usual valence at a charge of 0, so at −2 the last electrons may be trapped on the host's atoms beside it. Only the nearest neighbours are listed, so longer bonds may be left out.", "In our tests on nine oxides of Zn, Cd or main-group metals, DD-RSH-CAM's gap was always wider than the measured one, by 0.7 eV on average. So this gap may be too wide, and levels may lie nearer one edge or both than is given.", "The remaining notes are on the crystal's structure and ground state.", "The gap in r²SCAN is typically 20 to 30% too narrow, by our tests."], "caution": "Some of these results are doubtful; see the notes after them.", "structure": {"cell": {"a": 5.246, "b": 6.393, "c": 7.343}, "sites": [["Sr", "2a", 0, 0.1115, 0], ["Ca", "2b", 0.5, 0.4823, 0.2947], ["C", "2a", 0, 0.4139, 0.5835], ["C", "2b", 0.5, 0.0383, 0.3222], ["O", "2a", 0, 0.2436, 0.6702], ["O", "2b", 0.5, 0.1504, 0.881], ["O", "4c", 0.211, 0.4923, 0.041], ["O", "4c", 0.2884, 0.1372, 0.2967]], "relaxed_in": "r²SCAN", "starting_structure": "a calculated one from the Materials Project"}, "values": {"host_band_gap_eV": 9.44, "stable_charges": null, "transition_levels": [{"charges": "+1/0", "above_valence_band_eV": null, "below_conduction_band_eV": null}, {"charges": "0/-2", "above_valence_band_eV": null, "below_conduction_band_eV": null}]}, "ground_state": {"method": "r²SCAN", "program": "our DFT code", "energy_above_hull_meV_per_atom": 3, "magnetic_order": "none"}, "notes_on_the_results": {"notes": ["The study in r²SCAN has these doubts. At a charge of −2, but for the move of the conduction-band bottom to HSE06's, electrons are bound hardly more deeply than in the perfect crystal, if at all, and may lie on the host. So that charge isn't counted. A hole traps itself beside it by 1.07 eV, and in the perfect crystal by 0.97 eV, so the defect hardly binds it, and the energy and levels at a charge of +1 aren't counted. Whether a charge more negative than 0 is stable isn't known, since that turns on an energy that this method can't give. The hybrid ran only on its structures, so a level beside a charge of +1 and −2 isn't settled here either.", "As the Fermi level rises through the gap, the defect's charge seems to go from +1 to 0, then −2. (+1/0) isn't settled, and came out 1.62 eV above the valence-band top and 7.82 eV below the conduction-band bottom. (0/−2) isn't settled, and came out 7.91 eV above the valence-band top and 1.53 eV below the conduction-band bottom. It takes more than one electron at once, but there the charge −1 lies 0.05 eV higher, so near that a negative U isn't shown.", "Counting from the valence-band top, the study from r²SCAN's energies, in HSE06's gap of 6.8 eV, has (+1/0) at 1.07 eV; (0/−2) at 5.72 eV. That puts (+1/0) 5.72 eV and (0/−2) 1.07 eV below HSE06's conduction-band bottom. That study's energy at a charge of +1 isn't plain r²SCAN's, whose self-interaction tends to spread a carrier. The trapped hole's energy is taken from its orbital, as calculated in the same structure without that carrier. Not all of that study's levels are settled.", "At a charge of 0, it has 10 O at 2.46 to 2.76 Å and 3 C at 3.04 Å, where Sr had 10 O at 2.56 to 2.78 Å and 3 C at 3.09 Å. At a charge of +1, with one unpaired electron and 87% of the atoms' spin on two O, it has 9 O at 2.45 to 2.74 Å and 2 C at 2.91 to 2.96 Å, where Sr had 10 O at 2.56 to 2.78 Å and 3 C at 3.09 Å (of which 1 C is now 3.34 Å away and 1 O is now 3.03 Å away). At a charge of −2, it has 10 O at 2.40 to 2.83 Å and 3 C at 3.05 Å, where Sr had 10 O at 2.56 to 2.78 Å and 3 C at 3.09 Å.", "At a charge of +1, DD-RSH-CAM leaves a force of 2.8 eV/Å, net of any in the perfect cell, on an atom, so that state might gain up to some tenths of an eV by relaxing. With self-interaction taken out, the study in r²SCAN traps a hole 1.07 eV from the valence-band top, at a charge of +1. Methods can differ by half an eV or more on such a carrier, even on one structure."]}, "run_times": {"this_property": ["Our DFT code, r²SCAN DFPT permittivity and Born charges with their ground state (20 atoms, 54 k-points, further k-points of its own for the field's response): 14 s on 16 vCPUs (AMD EPYC).", "Our DFT code, RPA@r²SCAN dielectric matrix at one q-point with its ground state (20 atoms, 2 k-points, 1,027 empty bands, 150 eV screening cutoff): 23 s on 16 vCPUs (AMD EPYC).", "Our DFT code, DD-RSH-CAM single point (20 atoms, 24 k-points): 50 s on 16 vCPUs (AMD EPYC).", "Our DFT code, DD-RSH-CAM's screened stand-in single point with band energies (20 atoms, 24 k-points, bands at 2 k-points): 59 s on 16 vCPUs (AMD EPYC).", "Our DFT code, r²SCAN single point (20 atoms, 54 k-points): 20 s on 4 vCPUs (AMD EPYC).", "Our DFT code, HSE06 single point with band energies (20 atoms, 24 k-points, bands at 2 k-points): 55 s on 16 vCPUs (AMD EPYC).", "Our DFT code, r²SCAN single point with band energies (20 atoms, 72 k-points, bands at 4 k-points): 20 s on 4 vCPUs (AMD EPYC).", "Our DFT code, r²SCAN DFPT Γ-point phonons, permittivity and Born charges with their ground state (20 atoms, 54 k-points, further k-points of its own for the field's response): 51 s on 16 vCPUs (AMD EPYC).", "pydefect, finite-size charge corrections, 26 runs: 2 to 6 s each on 4 vCPUs, summing to 74 s.", "Its runs, timed or not, include those on the perfect crystal, and the semilocal search for the defect's structures."]}}